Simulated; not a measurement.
{"formula": "Fe2NbAl", "space_group": "Fm-3m", "property": "lattice thermal conductivity", "of": {"temperature_K": 300}, "method": {"name": "the phonons' Boltzmann equation with three-phonon, four-phonon and isotope scattering, and wave-like tunnelling between branches, on forces from r²SCAN", "program": "The DFT code, phono3py 4.13 and FourPhonon 1.3, with our own scripts for the force constants", "known_error": "In our test of r²SCAN near 300 K on 44 crystals that are bonded in three dimensions, it lay typically 13% above single crystals' measured values and 50% above polycrystals', and one in ten was off by a factor of 2."}, "notes": ["The conductivity is a mean over directions, for the perfect lattice as it is at 0 K, whether or not that survives to this temperature.", "The force constants were fitted to the forces in 72 randomly displaced supercells, with Born charges found by perturbation theory with r²SCAN.", "The strongest bonds set the cubic forces' share, which says little of a loosely held atom.", "The carriers' medians are weighted by the heat that each mode carries, and that of the free path needn't be the product of the other two. These medians follow whichever modes still carry the heat, so more scattering can raise them.", "Branches are counted from the lowest at each wavevector.", "The phonons' mesh has 3,375 wavevectors, and a listed mode's share of the heat is that of all its equivalent wavevectors together. The modes nearest Γ also stand for the longer waves that the mesh misses, so their shares, and those of the lowest frequencies, depend on the mesh.", "The grains' walls are taken to scatter every phonon.", "The crystal is taken as perfectly ordered, and any mixing of its elements on one kind of site, as in a solid solution, would usually lower the conductivity, and greatly if their masses differ widely.", "Wavevectors q are in the reciprocal axes of the conventional cell.", "The remaining notes are on the crystal's structure and ground state.", "r²SCAN puts the magnetic metals Cr, Fe and Co too low in energy beside many of their compounds, so one that has been made can seem unstable, most of all where that element is among its competing phases.", "In an intermetallic compound, boride, carbide or silicide of a transition metal, the gap in r²SCAN can be too wide as well as too narrow."], "values": {"conductivity_W_per_m_K": 51, "isotopically_pure_conductivity_W_per_m_K": 56, "conductivity_in_100_nm_grains_W_per_m_K": 28, "frequency_below_which_heat_is_carried_in_100_nm_grains_cm-1": {"50%": 170, "90%": 283}, "percent_of_heat_by_the_lowest_three_branches_in_100_nm_grains": 68, "lattice_thermal_diffusivity_mm2_per_s": 18, "isochoric_heat_capacity_MJ_per_m3_K": 2.85, "heat_carriers": {"median_free_path_nm": 66, "median_speed_km_per_s": 3.7, "median_lifetime_ps": 20, "percent_of_heat_capacity_that_carries_half_the_heat": 3.9}, "frequency_below_which_heat_is_carried_cm-1": {"50%": 154, "90%": 277}, "percent_of_heat_by_frequency_cm-1": {"0 to 50": 10, "50 to 100": 19, "100 to 150": 20, "150 to 200": 23, "200 to 250": 10, "250 to 300": 15, "over 300": 3}, "percent_of_heat_by_branch": {"1": 23, "2": 23, "3": 31, "4": 2, "5": 2, "6": 4, "7 to 12": 16}, "modes_that_carry_the_most_heat": [{"branch": 3, "at": "q = (1/15, 1/15, 1/15)", "equivalent_wavevectors": 8, "frequency_cm-1": 49, "speed_km_per_s": 7.4, "lifetime_ps": 70, "percent_of_heat": 2.5}, {"branch": 3, "at": "q = (2/15, 0, 0)", "equivalent_wavevectors": 6, "frequency_cm-1": 55, "speed_km_per_s": 7.2, "lifetime_ps": 91, "percent_of_heat": 2.3}, {"branch": 3, "at": "q = (2/15, 2/15, 0)", "equivalent_wavevectors": 12, "frequency_cm-1": 79, "speed_km_per_s": 7.2, "lifetime_ps": 49, "percent_of_heat": 2.0}, {"branch": 1, "at": "q = (1/15, 1/15, 1/15)", "equivalent_wavevectors": 8, "frequency_cm-1": 29, "speed_km_per_s": 4.4, "lifetime_ps": 150, "percent_of_heat": 1.9}, {"branch": 2, "at": "q = (1/15, 1/15, 1/15)", "equivalent_wavevectors": 8, "frequency_cm-1": 29, "speed_km_per_s": 4.4, "lifetime_ps": 150, "percent_of_heat": 1.9}, {"branch": 3, "at": "q = (1/5, 1/15, 1/15)", "equivalent_wavevectors": 24, "frequency_cm-1": 91, "speed_km_per_s": 7.0, "lifetime_ps": 26, "percent_of_heat": 1.9}, {"branch": 3, "at": "q = (1/3, 1/5, 1/15)", "equivalent_wavevectors": 48, "frequency_cm-1": 156, "speed_km_per_s": 5.9, "lifetime_ps": 19, "percent_of_heat": 1.8}, {"branch": 3, "at": "q = (1/5, 1/5, 1/15)", "equivalent_wavevectors": 24, "frequency_cm-1": 119, "speed_km_per_s": 6.7, "lifetime_ps": 20, "percent_of_heat": 1.2}], "heat_capacity_weighted_anharmonic_linewidth_percent_of_frequency": 0.19, "cubic_forces_at_classical_thermal_displacements_percent_of_harmonic": 9, "four_phonon_percent_of_heat_carrying_phonons_scattering": 5, "tunnelling_percent_of_conductivity": 0}, "structure": {"cell": {"a": 5.875}, "sites": [["Fe", "8c", 0.25, 0.25, 0.25], ["Nb", "4a", 0, 0, 0], ["Al", "4b", 0.5, 0.5, 0.5]], "relaxed_in": "r²SCAN", "starting_structure": "a calculated one from the Open Quantum Materials Database"}, "ground_state": {"method": "r²SCAN", "program": "dft", "energy_above_hull_meV_per_atom": 18, "magnetic_order": "none"}, "notes_on_the_results": {"notes": ["The conductivity would be 6% higher without four-phonon scattering, and 5% lower in the relaxation-time approximation.", "Our own correction for the longest sound waves, which phono3py's mesh samples poorly, gives 6% of the conductivity.", "By the fitted force constants, the lowest optical mode at Γ is 245 cm⁻¹, with 56% of its kinetic energy on Nb and 44% on Fe; and the lowest mode of the waves that double the cell, at L, is 168 cm⁻¹, moving the atoms mostly across the wavevector, with 65% of its kinetic energy on Nb and 35% on Fe. A mode can be low because its atoms are heavy, so these shares needn't show which atom is held most loosely.", "A separate calculation of its harmonic spectrum, by frozen waves, found no imaginary mode at its own wavevectors."]}, "run_times": {"this_property": ["Drawing of randomly displaced supercells: 1 s on 4 vCPUs (AMD EPYC).", "r²SCAN single point, 72 runs: from 11 s (16 atoms, 3×3×3 k-mesh) to 35 s (32 atoms, 18 k-points) on 4 vCPUs (AMD EPYC), summing to 26 min.", "r²SCAN single point, 4 runs (32 atoms): from 13 s (36 k-points) to 23 s (48 k-points) on 16 vCPUs (AMD EPYC), summing to 71 s.", "r²SCAN DFPT permittivity and Born charges with their ground state (4 atoms, 9×9×9 k-mesh, 13×13×13 k-mesh for the density and further k-points of its own for the field's response): 24 s on 4 vCPUs (AMD EPYC).", "phono3py and FourPhonon, phonon Boltzmann transport with three-phonon scattering and randomly sampled four-phonon processes, after a fit of force constants to given forces (4 atoms, 3,375 three-phonon q-points): 2.5 min on 16 vCPUs (Intel Xeon).", "Together these used 2.7 vCPU-hours."]}}